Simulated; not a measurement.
{"formula": "Sc2ZrRh5Ge2", "space_group": "P4/mbm", "property": "relaxed structure and formation energy", "method": {"name": "r²SCAN", "program": "dft", "known_error": "On alloys and other crystals with few anions or none in our tests, it missed measured formation enthalpies by 0.05 eV per atom and volumes by 1.5% on average. Its competing phases and elements may have used any of our builds. Put on one zero, their energies agreed within 0.13 meV per atom in nine of ten, but about one magnetic run in fifty ended in another state."}, "notes": ["A learned potential took the relaxation's first steps, and DFT finished it. No distortion of lower symmetry was looked for, except any that an order of spins or orbitals brings, so the crystal may be unstable against one.", "The hull is built from a list of measured and predicted phases of these elements, in the same method. Most of those were relaxed by a learned potential and then loosely by DFT, which in a few left the potential's cell as it was.", "In our tests the cohesive energies of 22 transition metals missed by 0.4 eV per atom on average, and a compound carries its elements' errors in proportion.", "The states at the Fermi level are averaged over about 0.1 eV.", "A label such as Rh1 counts that element's sites, in the structure's order.", "The formation energy is relative to hcp Sc (ferromagnetic in r²SCAN, unlike the real metal; the moments lower that metal by about 40 meV per Sc atom), ω-Zr (lower in r²SCAN than its usual form), fcc Rh and diamond Ge.", "Our list of phases has no other structure of this formula, so none was compared."], "values": {"formation_energy_eV_per_atom": -0.887, "energy_above_hull_meV_per_atom": 91, "cohesive_energy_eV_per_atom": 5.76, "band_gap_eV": 0.0, "states_at_fermi_level_per_eV_per_atom": 0.35, "unenhanced_sommerfeld_coefficient_mJ_per_K2_per_mol_of_atoms": 0.83, "density_g_per_cm3": 8.58, "volume_Å3_per_atom": 16.27, "magnetic_order": "none", "dimensions_of_bonding": 3, "is_polar": false, "nearest_neighbours_Å": {"Rh–Ge": 2.45, "Sc–Ge": 2.71, "Zr–Rh": 2.76}, "neighbours": {"Sc": "3 Ge (1 at 2.71 and 2 at 2.85 Å), 10 Rh (2 at 2.92, 4 at 3.07 and 4 at 3.13 Å), 2 Zr at 3.52 Å and 2 Sc at 3.62 Å", "Zr": "8 Rh at 2.76 Å and 4 Sc at 3.52 Å", "Rh1": "4 Ge at 2.48 Å, 4 Rh at 2.84 Å and 4 Sc at 2.92 Å", "Rh2": "2 Ge at 2.45 Å (95° apart), 2 Zr at 2.76 Å, 4 Rh (1 at 2.84, 2 at 2.95 and 1 at 2.97 Å) and 4 Sc (2 at 3.07 and 2 at 3.13 Å)", "Ge": "6 Rh (4 at 2.45 and 2 at 2.48 Å) and 3 Sc (1 at 2.71 and 2 at 2.85 Å)"}, "shortest_distances_of_other_pairs_Å": {"Ge–Ge": 3.4, "Zr–Zr": 3.62, "Zr–Ge": 3.74}, "lowest_mixture_of_other_formulas": [{"formula": "Zr2Rh5Ge", "space_group": "Pbam", "share_of_atoms": 0.4, "formation_energy_eV_per_atom": -0.906, "structure_is_from": "Alexandria"}, {"formula": "Sc4Rh7Ge6", "space_group": "Im-3m", "share_of_atoms": 0.283, "formation_energy_eV_per_atom": -0.982, "structure_is_from": "the Materials Project"}, {"formula": "ScRh", "space_group": "Pm-3m", "share_of_atoms": 0.167, "formation_energy_eV_per_atom": -1.075, "structure_is_from": "the Materials Project"}, {"formula": "ScRhGe", "space_group": "P-62m", "share_of_atoms": 0.15, "formation_energy_eV_per_atom": -1.055, "structure_is_from": "the Materials Project"}], "energy_above_that_mixture_meV_per_atom": 91}, "structure": {"cell": {"a": 9.483, "c": 3.618}, "sites": [["Sc", "4g", 0.1711, 0.6711, 0], ["Zr", "2a", 0, 0, 0], ["Rh", "2c", 0, 0.5, 0.5], ["Rh", "8j", 0.0699, 0.2086, 0.5], ["Ge", "4g", 0.3734, 0.8734, 0]], "relaxed_in": "r²SCAN", "before_relaxation": {"source": "a calculated one from the Alexandria database", "space_group": "P4/mbm", "cell": {"a": 9.542, "c": 3.654}, "sites": [["Sc", "4g", 0.1711, 0.6711, 0], ["Zr", "2a", 0, 0, 0], ["Rh", "2c", 0, 0.5, 0.5], ["Rh", "8j", 0.0698, 0.208, 0.5], ["Ge", "4g", 0.3734, 0.8734, 0]]}}, "notes_on_the_results": {"notes": ["No lower state came from starting with parallel spins."]}, "run_times": {"relaxation_and_ground_state": ["The learned potential PET-MAD, first guess at the structure, which DFT may not use (20 atoms): 11 s on 4 vCPUs (AMD EPYC).", "r²SCAN single point, 4 runs (20 atoms): from 9 s (108 k-points, light settings) to 17 s (108 k-points, spin-polarised, light settings) on 4 vCPUs (AMD EPYC), summing to 57 s.", "r²SCAN single point (20 atoms, 288 k-points): 19 s on 16 vCPUs (Intel Xeon).", "r²SCAN relaxation (20 atoms, 112 k-points, 4 steps): 14 s on 16 vCPUs (Intel Xeon).", "r²SCAN single point with band energies (20 atoms, 126 k-points, bands at 96 k-points): 11 s on 16 vCPUs (AMD EPYC).", "Together these used 16 vCPU-minutes."]}}